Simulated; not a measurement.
{"formula": "Ba3Mn2O6", "space_group": "I4/mmm", "property": "band gap", "method": {"name": "HSE06, without phonons or spin–orbit coupling", "program": "dft", "known_error": "In our tests on 44 magnetic insulators of 3d metals, HSE06 missed the measured gap, mostly an edge of absorption, by 0.7 eV on average, and was usually too wide."}, "notes": ["Whether the gap is direct is judged in the zone of the magnetic cell, which is twice as large as the crystal's primitive cell and folds its bands.", "HSE06 can hold up moments and open a false gap in a compound that is really a metal, as many with one d electron or a mixed valence are.", "The remaining notes are on the crystal's structure and ground state.", "r²SCAN+U can choose the wrong magnetic order, or give one to a crystal that really has none."], "caution": "The crystal's structure or ground state is in some doubt; see the notes after the results.", "values": {"band_gap_eV": 0.48, "gap_type": "indirect", "least_direct_gap_eV": 0.62, "sizes_of_the_largest_moments_within_atomic_spheres_μB": {"Mn": 3.27, "O": 0.16}}, "structure": {"cell": {"a": 3.948, "c": 21.745}, "sites": [["Ba", "2a", 0, 0, 0], ["Ba", "4e", 0, 0, 0.1831], ["Mn", "4e", 0, 0, 0.3995], ["O", "4e", 0, 0, 0.3084], ["O", "8g", 0, 0.5, 0.0872]], "relaxed_in": "r²SCAN+U (U = 1.7 eV on Mn)", "starting_structure": "a calculated one from the Alexandria database"}, "ground_state": {"method": "r²SCAN+U", "program": "dft", "energy_above_hull_meV_per_atom": 56, "band_gap_eV": 0.0, "magnetic_order": "antiferromagnetic", "kind_of_order_is_decided_in_this_method": false}, "notes_on_the_results": {"notes": ["The remaining notes are on the crystal's structure and ground state.", "The Mn ions lie on a symmetry axis and, by a rough count from the net moment, may have their d level partly filled, and no run started from a Jahn–Teller distortion that alternates from ion to ion. So r²SCAN+U could have missed a gap that needs such a distortion, or an order of the orbitals or charges.", "The crystal comes out as a metal with its U, which suits insulators: a U favours moments, and an order of charges or orbitals that would open a gap can be missed."]}, "run_times": {"this_property": ["HSE06 single point with band energies, 6 runs (22 atoms, 50 k-points, spin-polarised): from 65 s to 3.2 min (both of those: bands at 6 k-points) on 16 vCPUs (AMD EPYC), summing to 9.2 min.", "HSE06 single point with band energies (22 atoms, 50 k-points, bands at 5 k-points, spin-polarised): 58 s on 32 vCPUs (AMD EPYC).", "PBEsol+U single point, 2 runs (22 atoms, 16 k-points, spin-polarised): 10 to 13 s each on 4 vCPUs (AMD EPYC).", "PBEsol+U search for the lowest filling of the orbitals (22 atoms, 16 k-points, spin-polarised, light settings): 15 s on 4 vCPUs (AMD EPYC).", "Together these used 3.0 vCPU-hours."]}}